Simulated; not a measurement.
{"formula": "Sr2AgSn3", "space_group": "Pmm2", "property": "Bader charges", "method": {"name": "r²SCAN, with Bader's analysis of the density", "program": "our DFT code", "known_error": "In our tests on over 100 crystals, our DFT code's and VASP's mean charges of an element differed by 0.01 e in the median, and by about 0.3 e at most, in perchlorates, where our DFT code's match a calculation with all the electrons."}, "notes": ["Sites are numbered by element in the order of the structure's list, and are given only where an element's atoms differ by 0.05 e or more.", "A Bader charge is not an oxidation state: in a salt it's usually smaller, and in an alloy it also counts how the atoms share the space.", "Our own script averages the atoms' charges, and gives any maximum of the density on a bond between two like atoms of a non-metal or metalloid to those atoms.", "Electrons between the atoms, as in an electride, count as an atom's unless the density has a maximum there.", "The values leave out spin–orbit coupling."], "structure": {"cell": {"a": 4.745, "b": 4.829, "c": 8.143}, "sites": [["Sr", "1a", 0, 0, 0], ["Sr", "1b", 0, 0.5, 0.4975], ["Ag", "1c", 0.5, 0, 0.3188], ["Sn", "1c", 0.5, 0, 0.6492], ["Sn", "1d", 0.5, 0.5, 0.18], ["Sn", "1d", 0.5, 0.5, 0.8364]], "relaxed_in": "r²SCAN", "starting_structure": "a calculated one from the Alexandria database"}, "values": {"mean_charges_e": {"Sr": 1.41, "Ag": -0.68, "Sn": -0.72}, "charges_of_unlike_sites_e": {"Sn1": -0.71, "Sn2": -0.69, "Sn3": -0.75}, "mean_basin_volumes_Å3": {"Sr": 21.8, "Ag": 30.2, "Sn": 37.5}}, "ground_state": {"method": "r²SCAN", "program": "our DFT code", "energy_above_hull_meV_per_atom": 39, "magnetic_order": "none"}, "run_times": {"this_property": ["Our DFT code, r²SCAN single point with Bader charges (6 atoms, 486 k-points): 29 s on 4 vCPUs (AMD EPYC)."]}}